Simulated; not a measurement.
{"formula": "Ba6Ag2In", "space_group": "Immm", "property": "magnetic ground state among collinear orders", "method": {"name": "r²SCAN", "program": "dft", "known_error": "On metals with no moment on V to Ni or in an f shell in our tests, it told rightly whether a magnet has a net moment or is an antiferromagnet in 4 of 7, gave moments to 7 of 18 that have no magnetic order, and made weak magnets' moments several times too large. Its competing phases and elements may have used any of our builds. Put on one zero, their energies agreed within 0.13 meV per atom in nine of ten, but about one magnetic run in fifty ended in another state."}, "notes": ["The moments are spins alone, and a site's is that within a sphere whose radius is about 0.4 of its atom's shortest bond.", "A label such as Ba1 counts that element's sites, in the structure's order.", "r²SCAN can give a metal moments that are too large, or that the real one lacks, and can choose the wrong order."], "caution": "Some of these results are doubtful; see the notes after them.", "structure": {"cell": {"a": 11.088, "b": 11.895, "c": 12.137}, "sites": [["Ba", "8l", 0, 0.3203, 0.2454], ["Ba", "8m", 0.1894, 0, 0.1606], ["Ba", "8n", 0.2772, 0.3286, 0], ["Ag", "4g", 0, 0.1778, 0], ["Ag", "4i", 0, 0, 0.3827], ["In", "2b", 0, 0.5, 0.5], ["In", "2d", 0.5, 0, 0.5]], "relaxed_in": "r²SCAN", "starting_structure": "a calculated one from the Alexandria database"}, "values": {"magnetic_order": "ferromagnetic", "kind_of_order_is_decided_in_this_method": true, "net_moment_μB_per_formula_unit": 0.11, "magnetisation_T": 0.003, "site_moments_μB": {"Ba1": 0.03, "Ba2": -0.03, "Ag1": -0.06, "In1": 0.09, "In2": 0.2}, "spin_polarisation_at_fermi_level_percent": -18, "list_of_orders": [{"order": "parallel spins", "energy_meV_per_magnetic_atom": 0}, {"order": "parallel spins on In2 with the smaller In2 opposed (0.2 μB on only half of the In)", "energy_meV_per_magnetic_atom": 32}, {"order": "no moments", "energy_meV_per_magnetic_atom": 82}]}, "ground_state": {"method": "r²SCAN", "program": "dft", "energy_above_hull_meV_per_atom": 12}, "notes_on_the_results": {"notes": ["By their coarse meshes of k-points, the list's energies can be several meV off.", "The polarisation is averaged over about 0.1 eV, and is negative since it favours the minority spin.", "This is the lowest state found from four collinear starts. The list's distances and energies, per magnetic atom, are from rougher runs with fewer k-points, on the structure relaxed from parallel spins. With the two compared states relaxed and with the full k-points, the best other state lies 42 meV per magnetic atom higher. The atoms that count as magnetic here are half of the In."]}}